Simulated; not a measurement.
{"formula": "YCo2Ge4", "space_group": "Pnma", "property": "plasma frequency and Fermi velocity", "method": {"name": "r²SCAN", "program": "The DFT code and BoltzTraP2 26.3.1", "known_error": "In our tests on 28 metals, its plasma frequencies missed the measured ones by 13% in the median and were mostly too high, most of all in the magnets Fe and FeSn, at 1.7 and 2.6 times the measured."}, "notes": ["BoltzTraP2 interpolated the bands from 240 irreducible k-points. The sums over the Fermi surface are at 300 K, without spin–orbit coupling. The plasma frequency is Drude's, unscreened. All electrons are taken to have one mean free path λ, which isn't calculated. Correlations that make electrons heavier are left out.", "The remaining notes are on the crystal's structure and ground state.", "r²SCAN puts the magnetic metals Cr, Fe and Co too low in energy beside many of their compounds, so one that has been made can seem unstable, most of all where that element is among its competing phases."], "values": {"plasma_frequency_eV": 2.8, "rms_fermi_velocity_1e5_m_per_s": 3.96, "resistivity_times_mean_free_path_1e-16_ohm_m2": 26.4, "lowest_plasma_frequency_eV": 1.28, "highest_plasma_frequency_eV": 4.13, "resistivity_times_mean_free_path_along_best_axis_1e-16_ohm_m2": 12.7, "resistivity_times_mean_free_path_along_worst_axis_1e-16_ohm_m2": 108}, "structure": {"cell": {"a": 16.844, "b": 3.99, "c": 6.463}, "sites": [["Y", "4c", 0.1409, 0.25, 0.0127], ["Co", "4c", 0.21, 0.25, 0.4924], ["Co", "4c", 0.4663, 0.25, 0.2465], ["Ge", "4c", 0.0661, 0.25, 0.5218], ["Ge", "4c", 0.2987, 0.25, 0.788], ["Ge", "4c", 0.3213, 0.25, 0.1962], ["Ge", "4c", 0.472, 0.25, 0.6338]], "relaxed_in": "r²SCAN", "starting_structure": "a calculated one from the Alexandria database"}, "ground_state": {"method": "r²SCAN", "program": "dft", "energy_above_hull_meV_per_atom": 67, "magnetic_order": "none"}, "notes_on_the_results": {"notes": ["The plasma frequency is 4.13 eV along b, 2.17 along c and 1.28 along a, with a root mean square of 2.80. On their own k-mesh, these sums have 0.30 states per eV and atom at the Fermi level.", "The resistivity times λ is 12.7 × 10⁻¹⁶ Ω m² along b, 38.9 along c and 108 along a, with a harmonic mean of 26.4."]}, "run_times": {"this_property": ["r²SCAN single point with band energies, 5 runs (28 atoms, 108 k-points): from 42 s (bands at 42 k-points) to 2.3 min (bands at 320 k-points) on 16 vCPUs (Intel Xeon), summing to 7.2 min.", "BoltzTraP2, band interpolation and Boltzmann transport, 3 runs (28 atoms): from 2 s (12 bands, 42 irreducible k-points) to 2 s (14 bands, 240 irreducible k-points) on 4 vCPUs (AMD EPYC), summing to 6 s.", "Together these used 1.9 vCPU-hours."]}}